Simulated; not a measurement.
{"material": "amorphous Ho₀.₇Al₀.₃O₁.₅ on GaN", "family": "amorphous insulators on GaN and silicon carbide", "design": {"channel": "GaN", "host": "Ho", "guest": "Al", "share": 0.3, "nitrogen": 0}, "what": "one periodic stack of amorphous Ho₀.₇Al₀.₃O₁.₅ and GaN(0001), with two interfaces", "formula": "Al13Ga120Ho31H18N120O75", "method": "Quenched from the melt with the learned potential PET-MAD, and partly relaxed in r²SCAN (our DFT code) with the channel's inner planes held. The barriers use this stack's line-up, HSE06 edges for the channel, and dielectric-dependent PBE0 edges for the vibrating glass. The channel is two mirrored halves, whose backs are capped with hydrogen and face each other across a gap.", "check_against_measurements": {"summary": "Barriers for holes were compared with 18 photoemission values from three groups, mostly of simple oxides on GaN. A change of insulator within one group's values was 0.63 eV off, against 1.03 eV for predicting no change, but among the metal oxides alone it was hardly better than predicting no change. Barriers for electrons failed the same check (1.6 eV off, no better than no change), and oxynitrides, the interface's own dipole and the other properties are unchecked.", "properties": {"barrier for holes": {"bar": "missed, with an error in a change of 0.63 eV, where 0.5 was allowed and predicting no change gives 1.03", "least_change_taken_as_resolved": "0.65 eV"}}, "failed": {"barrier for electrons": "an error in a change of 1.63 eV, against a bar of 0.50 and 1.60 for predicting no change"}}, "known_limit": "Against 12 measured cases on GaN and SiC, ten of this method's conduction edges were within about 0.8 eV, as often high as low. MgO's was about 3 eV too low, and that of an oxide of Al and Ti 1.5 eV too high. So a change in the barrier for electrons between insulators was no better than predicting none. Where our DFT code holds a lanthanide's 4f shell in the core, it uses pslibrary's PAW files with an added f projector. That projector was set by agreement with VASP, so a repeat in VASP isn't wholly independent.", "caveats": ["The learned potential treated Ho as Y. DFT has Ho with its 4f shell in the core, so the edges leave out any 4f levels.", "By our own rule, a cell is partly crystallised if its cations' strongest Bragg peak is over half a perfect crystal's. Glassy ones have 0.15 to 0.4 of it, and some lie between.", "The hybrid's gaps of these glasses can miss those of real films by about 2 eV either way. Silica's is 9.9 eV against a measured 8.9 (Afanas'ev and Stesmans, 2000), and MgO's barriers on GaN are 2.3 eV for holes and 0.1 for electrons, against a measured 1.2 and 2.8 (Supardan and colleagues, 2019)."], "quench_ps": 13.8, "partly_crystallised": false, "strongest_bragg_peak_of_the_cations": 0.163, "barriers_ev": {"electrons": 1.798, "holes": 1.122}, "r2scan_gap_at_one_k_point_ev": 2.423, "largest_force_left_ev_angstrom": 0.212, "structure_from_learned_potential": {"lattice_angstrom": [[9.567, 5.524, 0.0], [-9.567, 5.524, 0.0], [0.0, 0.0, 45.952]], "sites_fractional": [["Ga", 0.9953, 0.5024, 0.6077], ["Ga", 0.1663, 0.8337, 0.6102], ["Ga", 0.9937, 0.9909, 0.6121], ["Ga", 0.1673, 0.3388, 0.6105], ["Ga", 0.3325, 0.6686, 0.6117], ["Ga", 0.3349, 0.1661, 0.609], ["Ga", 0.5037, 0.5088, 0.6123], ["Ga", 0.6673, 0.8367, 0.6104], ["Ga", 0.5035, 0.0014, 0.6133], ["Ga", 0.6623, 0.3355, 0.6096], ["Ga", 0.8359, 0.6678, 0.6106], ["Ga", 0.8421, 0.17, 0.6088], ["N", 0.1665, 0.6666, 0.5961], ["N", 0.3369, 0.9996, 0.597], ["N", 0.1633, 0.1656, 0.5985], ["N", 0.336, 0.5035, 0.5974], ["N", 0.499, 0.8344, 0.5975], ["N", 0.4978, 0.3386, 0.5967], ["N", 0.6691, 0.6701, 0.5967], ["N", 0.8343, 0.9993, 0.5959], ["N", 0.6695, 0.1694, 0.598], ["N", 0.8281, 0.4995, 0.5955], ["N", 0.0006, 0.8318, 0.5959], ["N", 0.0034, 0.3395, 0.5955], ["Ga", 0.1674, 0.667, 0.5539], ["Ga", 0.3341, 0.9993, 0.5543], ["Ga", 0.1654, 0.166, 0.5548], ["Ga", 0.3342, 0.5008, 0.5546], ["Ga", 0.4997, 0.8335, 0.5546], ["Ga", 0.4998, 0.3348, 0.554], ["Ga", 0.6669, 0.6669, 0.5543], ["Ga", 0.8337, 0.9992, 0.5538], ["Ga", 0.6665, 0.1665, 0.5546], ["Ga", 0.8324, 0.5003, 0.5534], ["Ga", 0.0, 0.8332, 0.5539], ["Ga", 0.0007, 0.3342, 0.5534], ["N", 0.0, 0.5, 0.5401], ["N", 0.1667, 0.8333, 0.5401], ["N", 0.0, 0.0, 0.5401], ["N", 0.1667, 0.3333, 0.5401], ["N", 0.3333, 0.6667, 0.5401], ["N", 0.3333, 0.1667, 0.5401], ["N", 0.5, 0.5, 0.5401], ["N", 0.6667, 0.8333, 0.5401], ["N", 0.5, 0.0, 0.5401], ["N", 0.6667, 0.3333, 0.5401], ["N", 0.8333, 0.6667, 0.5401], ["N", 0.8333, 0.1667, 0.5401], ["Ga", 0.0, 0.5, 0.4975], ["Ga", 0.1667, 0.8333, 0.4975], ["Ga", 0.0, 0.0, 0.4975], ["Ga", 0.1667, 0.3333, 0.4975], ["Ga", 0.3333, 0.6667, 0.4975], ["Ga", 0.3333, 0.1667, 0.4975], ["Ga", 0.5, 0.5, 0.4975], ["Ga", 0.6667, 0.8333, 0.4975], ["Ga", 0.5, 0.0, 0.4975], ["Ga", 0.6667, 0.3333, 0.4975], ["Ga", 0.8333, 0.6667, 0.4975], ["Ga", 0.8333, 0.1667, 0.4975], ["N", 0.1667, 0.6667, 0.4836], ["N", 0.3333, 1.0, 0.4836], ["N", 0.1667, 0.1667, 0.4836], ["N", 0.3333, 0.5, 0.4836], ["N", 0.5, 0.8333, 0.4836], ["N", 0.5, 0.3333, 0.4836], ["N", 0.6667, 0.6667, 0.4836], ["N", 0.8333, 1.0, 0.4836], ["N", 0.6667, 0.1667, 0.4836], ["N", 0.8333, 0.5, 0.4836], ["N", 0.0, 0.8333, 0.4836], ["N", 1.0, 0.3333, 0.4836], ["Ga", 0.1667, 0.6667, 0.441], ["Ga", 0.3333, 1.0, 0.441], ["Ga", 0.1667, 0.1667, 0.441], ["Ga", 0.3333, 0.5, 0.441], ["Ga", 0.5, 0.8333, 0.441], ["Ga", 0.5, 0.3333, 0.441], ["Ga", 0.6667, 0.6667, 0.441], ["Ga", 0.8333, 1.0, 0.441], ["Ga", 0.6667, 0.1667, 0.441], ["Ga", 0.8333, 0.5, 0.441], ["Ga", 0.0, 0.8333, 0.441], ["Ga", 1.0, 0.3333, 0.441], ["N", 0.0, 0.5, 0.4271], ["N", 0.1667, 0.8333, 0.4271], ["N", 0.0, 0.0, 0.4271], ["N", 0.1667, 0.3333, 0.4271], ["N", 0.3333, 0.6667, 0.4271], ["N", 0.3333, 0.1667, 0.4271], ["N", 0.5, 0.5, 0.4271], ["N", 0.6667, 0.8333, 0.4271], ["N", 0.5, 0.0, 0.4271], ["N", 0.6667, 0.3333, 0.4271], ["N", 0.8333, 0.6667, 0.4271], ["N", 0.8333, 0.1667, 0.4271], ["Ga", 0.0, 0.5, 0.3845], ["Ga", 0.1667, 0.8333, 0.3845], ["Ga", 0.0, 0.0, 0.3845], ["Ga", 0.1667, 0.3333, 0.3845], ["Ga", 0.3333, 0.6667, 0.3845], ["Ga", 0.3333, 0.1667, 0.3845], ["Ga", 0.5, 0.5, 0.3845], ["Ga", 0.6667, 0.8333, 0.3845], ["Ga", 0.5, 0.0, 0.3845], ["Ga", 0.6667, 0.3333, 0.3845], ["Ga", 0.8333, 0.6667, 0.3845], ["Ga", 0.8333, 0.1667, 0.3845], ["N", 0.1667, 0.6667, 0.3706], ["N", 0.3333, 1.0, 0.3706], ["N", 0.1667, 0.1667, 0.3706], ["N", 0.3333, 0.5, 0.3706], ["N", 0.5, 0.8333, 0.3706], ["N", 0.5, 0.3333, 0.3706], ["N", 0.6667, 0.6667, 0.3706], ["N", 0.8333, 1.0, 0.3706], ["N", 0.6667, 0.1667, 0.3706], ["N", 0.8333, 0.5, 0.3706], ["N", 0.0, 0.8333, 0.3706], ["N", 1.0, 0.3333, 0.3706], ["H", 0.3333, 1.0, 0.3484], ["H", 0.1667, 0.1667, 0.3484], ["H", 0.3333, 0.5, 0.3484], ["H", 0.5, 0.8333, 0.3484], ["H", 0.6667, 0.6667, 0.3484], ["H", 0.6667, 0.1667, 0.3484], ["H", 0.8333, 0.5, 0.3484], ["H", 0.0, 0.8333, 0.3484], ["H", 1.0, 0.3333, 0.3484], ["Ga", 0.9951, 0.4928, 0.9989], ["Ga", 0.1678, 0.8305, 0.9996], ["Ga", 0.9975, 0.9952, 0.0002], ["Ga", 0.1672, 0.3307, 0.0074], ["Ga", 0.3311, 0.6591, 0.0003], ["Ga", 0.3351, 0.1624, 0.0005], ["Ga", 0.4998, 0.4938, 0.9962], ["Ga", 0.6665, 0.8287, 0.0006], ["Ga", 0.5016, 0.9917, 0.9995], ["Ga", 0.6671, 0.3282, 0.0014], ["Ga", 0.8358, 0.6646, 0.996], ["Ga", 0.8324, 0.1648, 0.0025], ["N", 0.1631, 0.6602, 0.0132], ["N", 0.3347, 0.9958, 0.0139], ["N", 0.1675, 0.1627, 0.0137], ["N", 0.3367, 0.495, 0.0143], ["N", 0.4973, 0.826, 0.0142], ["N", 0.5004, 0.3314, 0.0134], ["N", 0.6666, 0.6594, 0.0122], ["N", 0.8331, 0.9972, 0.0147], ["N", 0.6641, 0.1609, 0.0153], ["N", 0.8323, 0.4978, 0.0132], ["N", 0.9996, 0.8296, 0.0133], ["N", 0.0017, 0.3325, 0.0153], ["Ga", 0.166, 0.6659, 0.0559], ["Ga", 0.3338, 0.9989, 0.0563], ["Ga", 0.1668, 0.1644, 0.0573], ["Ga", 0.3362, 0.5014, 0.0571], ["Ga", 0.5, 0.8331, 0.0564], ["Ga", 0.5004, 0.3341, 0.0561], ["Ga", 0.6672, 0.665, 0.0552], ["Ga", 0.8331, 0.9992, 0.0568], ["Ga", 0.6655, 0.1656, 0.0571], ["Ga", 0.8334, 0.5008, 0.0559], ["Ga", 0.9994, 0.8317, 0.0558], ["Ga", 0.9991, 0.334, 0.0578], ["N", 0.0, 0.5, 0.0704], ["N", 0.1667, 0.8333, 0.0704], ["N", 0.0, 0.0, 0.0704], ["N", 0.1667, 0.3333, 0.0704], ["N", 0.3333, 0.6667, 0.0704], ["N", 0.3333, 0.1667, 0.0704], ["N", 0.5, 0.5, 0.0704], ["N", 0.6667, 0.8333, 0.0704], ["N", 0.5, 0.0, 0.0704], ["N", 0.6667, 0.3333, 0.0704], ["N", 0.8333, 0.6667, 0.0704], ["N", 0.8333, 0.1667, 0.0704], ["Ga", 0.0, 0.5, 0.113], ["Ga", 0.1667, 0.8333, 0.113], ["Ga", 0.0, 0.0, 0.113], ["Ga", 0.1667, 0.3333, 0.113], ["Ga", 0.3333, 0.6667, 0.113], ["Ga", 0.3333, 0.1667, 0.113], ["Ga", 0.5, 0.5, 0.113], ["Ga", 0.6667, 0.8333, 0.113], ["Ga", 0.5, 0.0, 0.113], ["Ga", 0.6667, 0.3333, 0.113], ["Ga", 0.8333, 0.6667, 0.113], ["Ga", 0.8333, 0.1667, 0.113], ["N", 0.1667, 0.6667, 0.127], ["N", 0.3333, 1.0, 0.127], ["N", 0.1667, 0.1667, 0.127], ["N", 0.3333, 0.5, 0.127], ["N", 0.5, 0.8333, 0.127], ["N", 0.5, 0.3333, 0.127], ["N", 0.6667, 0.6667, 0.127], ["N", 0.8333, 1.0, 0.127], ["N", 0.6667, 0.1667, 0.127], ["N", 0.8333, 0.5, 0.127], ["N", 0.0, 0.8333, 0.127], ["N", 1.0, 0.3333, 0.127], ["Ga", 0.1667, 0.6667, 0.1696], ["Ga", 0.3333, 1.0, 0.1696], ["Ga", 0.1667, 0.1667, 0.1696], ["Ga", 0.3333, 0.5, 0.1696], ["Ga", 0.5, 0.8333, 0.1696], ["Ga", 0.5, 0.3333, 0.1696], ["Ga", 0.6667, 0.6667, 0.1696], ["Ga", 0.8333, 1.0, 0.1696], ["Ga", 0.6667, 0.1667, 0.1696], ["Ga", 0.8333, 0.5, 0.1696], ["Ga", 0.0, 0.8333, 0.1696], ["Ga", 1.0, 0.3333, 0.1696], ["N", 0.0, 0.5, 0.1835], ["N", 0.1667, 0.8333, 0.1835], ["N", 0.0, 0.0, 0.1835], ["N", 0.1667, 0.3333, 0.1835], ["N", 0.3333, 0.6667, 0.1835], ["N", 0.3333, 0.1667, 0.1835], ["N", 0.5, 0.5, 0.1835], ["N", 0.6667, 0.8333, 0.1835], ["N", 0.5, 0.0, 0.1835], ["N", 0.6667, 0.3333, 0.1835], ["N", 0.8333, 0.6667, 0.1835], ["N", 0.8333, 0.1667, 0.1835], ["Ga", 0.0, 0.5, 0.2261], ["Ga", 0.1667, 0.8333, 0.2261], ["Ga", 0.0, 0.0, 0.2261], ["Ga", 0.1667, 0.3333, 0.2261], ["Ga", 0.3333, 0.6667, 0.2261], ["Ga", 0.3333, 0.1667, 0.2261], ["Ga", 0.5, 0.5, 0.2261], ["Ga", 0.6667, 0.8333, 0.2261], ["Ga", 0.5, 0.0, 0.2261], ["Ga", 0.6667, 0.3333, 0.2261], ["Ga", 0.8333, 0.6667, 0.2261], ["Ga", 0.8333, 0.1667, 0.2261], ["N", 0.1667, 0.6667, 0.24], ["N", 0.3333, 1.0, 0.24], ["N", 0.1667, 0.1667, 0.24], ["N", 0.3333, 0.5, 0.24], ["N", 0.5, 0.8333, 0.24], ["N", 0.5, 0.3333, 0.24], ["N", 0.6667, 0.6667, 0.24], ["N", 0.8333, 1.0, 0.24], ["N", 0.6667, 0.1667, 0.24], ["N", 0.8333, 0.5, 0.24], ["N", 0.0, 0.8333, 0.24], ["N", 1.0, 0.3333, 0.24], ["H", 0.3333, 1.0, 0.2622], ["H", 0.1667, 0.1667, 0.2622], ["H", 0.3333, 0.5, 0.2622], ["H", 0.5, 0.8333, 0.2622], ["H", 0.6667, 0.6667, 0.2622], ["H", 0.6667, 0.1667, 0.2622], ["H", 0.8333, 0.5, 0.2622], ["H", 0.0, 0.8333, 0.2622], ["H", 1.0, 0.3333, 0.2622], ["O", 0.7531, 0.7428, 0.6997], ["Ho", 0.216, 0.0738, 0.7973], ["Ho", 0.2701, 0.7775, 0.8078], ["O", 0.0022, 0.9619, 0.6517], ["O", 0.2753, 0.5337, 0.7365], ["O", 0.008, 0.8701, 0.7932], ["O", 0.689, 0.2468, 0.7817], ["O", 0.9012, 0.4912, 0.8506], ["O", 0.1692, 0.74, 0.8516], ["O", 0.6807, 0.8409, 0.6508], ["O", 0.2256, 0.871, 0.7675], ["Ho", 0.5533, 0.9906, 0.9064], ["O", 0.0757, 0.6243, 0.783], ["Ho", 0.2593, 0.4321, 0.7785], ["O", 0.5845, 0.2618, 0.838], ["O", 0.9556, 0.9946, 0.8987], ["O", 0.6644, 0.7239, 0.7667], ["O", 0.3044, 0.657, 0.6519], ["O", 0.5608, 0.3959, 0.7451], ["Ho", 0.9011, 0.3278, 0.8766], ["Al", 0.145, 0.6437, 0.6651], ["O", 0.4447, 0.3355, 0.8754], ["O", 0.1081, 0.5053, 0.8974], ["O", 0.9731, 0.5154, 0.6484], ["Al", 0.0406, 0.7625, 0.7704], ["Ho", 0.7831, 0.7374, 0.8073], ["O", 0.1613, 0.8092, 0.6498], ["Ho", 0.3891, 0.4488, 0.8433], ["O", 0.0784, 0.2771, 0.8682], ["Ho", 0.9002, 0.4104, 0.7972], ["O", 0.8065, 0.4278, 0.9116], ["O", 0.3687, 0.7775, 0.9128], ["O", 0.4802, 0.4827, 0.9559], ["Ho", 0.7053, 0.275, 0.7283], ["O", 0.3392, 0.0049, 0.821], ["O", 0.7486, 0.0708, 0.7233], ["Al", 0.8121, 0.4333, 0.6701], ["Ho", 0.8331, 0.0205, 0.937], ["O", 0.149, 0.1104, 0.8433], ["O", 0.1661, 0.3496, 0.6512], ["O", 0.8192, 0.208, 0.8355], ["O", 0.6037, 0.5485, 0.8318], ["O", 0.8736, 0.7094, 0.8518], ["O", 0.0014, 0.7088, 0.9041], ["Al", 0.4014, 0.9758, 0.7586], ["O", 0.9735, 0.4694, 0.9587], ["O", 0.9696, 0.724, 0.7359], ["O", 0.5057, 0.197, 0.6992], ["O", 0.0485, 0.3226, 0.7938], ["Ho", 0.9652, 0.1933, 0.7459], ["O", 0.8456, 0.1907, 0.9636], ["Al", 0.6906, 0.6948, 0.6641], ["O", 0.4852, 0.9164, 0.7847], ["Ho", 0.3902, 0.308, 0.9222], ["Ho", 0.5044, 0.6767, 0.9333], ["O", 0.8256, 0.6644, 0.6509], ["O", 0.2244, 0.0747, 0.8983], ["O", 0.5251, 0.0035, 0.6535], ["Ho", 0.943, 0.1179, 0.8215], ["O", 0.4833, 0.9513, 0.8614], ["O", 0.1817, 0.2723, 0.9166], ["Ho", 0.096, 0.5764, 0.7318], ["Ho", 0.3206, 0.5084, 0.6844], ["Ho", 0.3792, 0.11, 0.8636], ["O", 0.0295, 0.2084, 0.6992], ["Ho", 0.6419, 0.901, 0.7554], ["O", 0.7824, 0.1783, 0.912], ["O", 0.3177, 0.6269, 0.9612], ["O", 0.3593, 0.3308, 0.8034], ["O", 0.651, 0.3614, 0.6503], ["O", 0.3277, 0.6046, 0.8234], ["O", 0.7825, 0.9049, 0.8355], ["O", 0.8197, 0.2843, 0.6837], ["O", 0.1929, 0.0217, 0.7018], ["O", 0.458, 0.946, 0.7257], ["Ho", 0.1612, 0.6483, 0.9364], ["O", 0.6989, 0.6075, 0.9025], ["Al", 0.9958, 0.3113, 0.6736], ["Ho", 0.7352, 0.6083, 0.7372], ["O", 0.7906, 0.5504, 0.7854], ["Al", 0.9988, 0.6696, 0.8642], ["Al", 0.5032, 0.151, 0.9492], ["O", 0.6551, 0.8633, 0.9053], ["Ho", 0.088, 0.9206, 0.9306], ["O", 0.9245, 0.3726, 0.7466], ["Al", 0.489, 0.2969, 0.6707], ["Ho", 0.333, 0.7094, 0.869], ["Ho", 0.1542, 0.1521, 0.6707], ["Al", 0.8178, 0.3163, 0.9418], ["O", 0.8937, 0.1696, 0.6468], ["O", 0.7944, 0.4891, 0.7043], ["O", 0.8598, 0.6748, 0.9564], ["Ho", 0.7843, 0.8162, 0.8767], ["O", 0.5237, 0.5467, 0.6532], ["Ho", 0.9979, 0.8074, 0.6873], ["O", 0.9993, 0.0051, 0.9606], ["O", 0.5136, 0.0058, 0.9591], ["O", 0.3526, 0.1665, 0.649], ["Ho", 0.3534, 0.9642, 0.6852], ["Al", 0.1124, 0.1336, 0.8819], ["Ho", 0.5736, 0.3619, 0.7919], ["O", 0.8313, 0.039, 0.7794], ["O", 0.4927, 0.1559, 0.9113], ["Ho", 0.6832, 0.4628, 0.8645], ["O", 0.3566, 0.1625, 0.9604], ["O", 0.1798, 0.2135, 0.7582], ["Ho", 0.6011, 0.0878, 0.8194], ["O", 0.1752, 0.8296, 0.9595], ["O", 0.4101, 0.1356, 0.767], ["O", 0.372, 0.3414, 0.6903], ["O", 0.6673, 0.836, 0.9612], ["O", 0.1655, 0.7395, 0.6981], ["Al", 0.8302, 0.5941, 0.9226], ["Ho", 0.7192, 0.0378, 0.6757], ["Ho", 0.3514, 0.2242, 0.7308], ["O", 0.6621, 0.3002, 0.9608], ["O", 0.1067, 0.4861, 0.6885], ["O", 0.3639, 0.5328, 0.8885], ["Al", 0.1869, 0.4041, 0.8955]]}, "structure_after_r2scan": {"lattice_angstrom": [[9.567, 5.524, 0.0], [-9.567, 5.524, 0.0], [0.0, 0.0, 45.952]], "sites_fractional": [["Ga", 0.9936, 0.5028, 0.6089], ["Ga", 0.1658, 0.8337, 0.611], ["Ga", 0.9939, 0.9912, 0.6124], ["Ga", 0.1669, 0.3387, 0.6107], ["Ga", 0.3312, 0.668, 0.6122], ["Ga", 0.3351, 0.1659, 0.6096], ["Ga", 0.5029, 0.51, 0.6126], ["Ga", 0.6672, 0.8372, 0.6106], ["Ga", 0.5024, 0.0009, 0.6138], ["Ga", 0.6617, 0.3355, 0.61], ["Ga", 0.835, 0.6682, 0.6113], ["Ga", 0.8415, 0.1697, 0.6092], ["N", 0.165, 0.6662, 0.5966], ["N", 0.3362, 0.9992, 0.5973], ["N", 0.1637, 0.1658, 0.5986], ["N", 0.3352, 0.5037, 0.5975], ["N", 0.4983, 0.8341, 0.5978], ["N", 0.4974, 0.3391, 0.597], ["N", 0.6689, 0.6706, 0.5969], ["N", 0.8345, 0.9998, 0.5961], ["N", 0.6688, 0.1692, 0.5983], ["N", 0.8274, 0.4999, 0.5959], ["N", 0.0003, 0.8316, 0.5963], ["N", 0.0026, 0.3403, 0.5961], ["Ga", 0.1671, 0.667, 0.5543], ["Ga", 0.334, 0.9992, 0.5546], ["Ga", 0.1655, 0.166, 0.555], ["Ga", 0.3342, 0.501, 0.5547], ["Ga", 0.4996, 0.8335, 0.5549], ["Ga", 0.4996, 0.335, 0.5543], ["Ga", 0.6671, 0.6671, 0.5545], ["Ga", 0.8337, 0.9992, 0.554], ["Ga", 0.6663, 0.1664, 0.5548], ["Ga", 0.8324, 0.5005, 0.5537], ["Ga", 1.0, 0.833, 0.5543], ["Ga", 0.0007, 0.3346, 0.5537], ["N", 0.0, 0.5, 0.5401], ["N", 0.1667, 0.8333, 0.5401], ["N", 0.0, 0.0, 0.5401], ["N", 0.1667, 0.3333, 0.5401], ["N", 0.3333, 0.6667, 0.5401], ["N", 0.3333, 0.1667, 0.5401], ["N", 0.5, 0.5, 0.5401], ["N", 0.6667, 0.8333, 0.5401], ["N", 0.5, 0.0, 0.5401], ["N", 0.6667, 0.3333, 0.5401], ["N", 0.8333, 0.6667, 0.5401], ["N", 0.8333, 0.1667, 0.5401], ["Ga", 0.0, 0.5, 0.4975], ["Ga", 0.1667, 0.8333, 0.4975], ["Ga", 0.0, 0.0, 0.4975], ["Ga", 0.1667, 0.3333, 0.4975], ["Ga", 0.3333, 0.6667, 0.4975], ["Ga", 0.3333, 0.1667, 0.4975], ["Ga", 0.5, 0.5, 0.4975], ["Ga", 0.6667, 0.8333, 0.4975], ["Ga", 0.5, 0.0, 0.4975], ["Ga", 0.6667, 0.3333, 0.4975], ["Ga", 0.8333, 0.6667, 0.4975], ["Ga", 0.8333, 0.1667, 0.4975], ["N", 0.1667, 0.6667, 0.4836], ["N", 0.3333, 1.0, 0.4836], ["N", 0.1667, 0.1667, 0.4836], ["N", 0.3333, 0.5, 0.4836], ["N", 0.5, 0.8333, 0.4836], ["N", 0.5, 0.3333, 0.4836], ["N", 0.6667, 0.6667, 0.4836], ["N", 0.8333, 1.0, 0.4836], ["N", 0.6667, 0.1667, 0.4836], ["N", 0.8333, 0.5, 0.4836], ["N", 0.0, 0.8333, 0.4836], ["N", 1.0, 0.3333, 0.4836], ["Ga", 0.1667, 0.6667, 0.441], ["Ga", 0.3333, 1.0, 0.441], ["Ga", 0.1667, 0.1667, 0.441], ["Ga", 0.3333, 0.5, 0.441], ["Ga", 0.5, 0.8333, 0.441], ["Ga", 0.5, 0.3333, 0.441], ["Ga", 0.6667, 0.6667, 0.441], ["Ga", 0.8333, 1.0, 0.441], ["Ga", 0.6667, 0.1667, 0.441], ["Ga", 0.8333, 0.5, 0.441], ["Ga", 0.0, 0.8333, 0.441], ["Ga", 1.0, 0.3333, 0.441], ["N", 0.0, 0.5, 0.4271], ["N", 0.1667, 0.8333, 0.4271], ["N", 0.0, 0.0, 0.4271], ["N", 0.1667, 0.3333, 0.4271], ["N", 0.3333, 0.6667, 0.4271], ["N", 0.3333, 0.1667, 0.4271], ["N", 0.5, 0.5, 0.4271], ["N", 0.6667, 0.8333, 0.4271], ["N", 0.5, 0.0, 0.4271], ["N", 0.6667, 0.3333, 0.4271], ["N", 0.8333, 0.6667, 0.4271], ["N", 0.8333, 0.1667, 0.4271], ["Ga", 0.0, 0.5, 0.3845], ["Ga", 0.1667, 0.8333, 0.3845], ["Ga", 0.0, 0.0, 0.3845], ["Ga", 0.1667, 0.3333, 0.3845], ["Ga", 0.3333, 0.6667, 0.3845], ["Ga", 0.3333, 0.1667, 0.3845], ["Ga", 0.5, 0.5, 0.3845], ["Ga", 0.6667, 0.8333, 0.3845], ["Ga", 0.5, 0.0, 0.3845], ["Ga", 0.6667, 0.3333, 0.3845], ["Ga", 0.8333, 0.6667, 0.3845], ["Ga", 0.8333, 0.1667, 0.3845], ["N", 0.1667, 0.6667, 0.3706], ["N", 0.3333, 1.0, 0.3706], ["N", 0.1667, 0.1667, 0.3706], ["N", 0.3333, 0.5, 0.3706], ["N", 0.5, 0.8333, 0.3706], ["N", 0.5, 0.3333, 0.3706], ["N", 0.6667, 0.6667, 0.3706], ["N", 0.8333, 1.0, 0.3706], ["N", 0.6667, 0.1667, 0.3706], ["N", 0.8333, 0.5, 0.3706], ["N", 0.0, 0.8333, 0.3706], ["N", 1.0, 0.3333, 0.3706], ["H", 0.3333, 1.0, 0.3484], ["H", 0.1667, 0.1667, 0.3484], ["H", 0.3333, 0.5, 0.3484], ["H", 0.5, 0.8333, 0.3484], ["H", 0.6667, 0.6667, 0.3484], ["H", 0.6667, 0.1667, 0.3484], ["H", 0.8333, 0.5, 0.3484], ["H", 0.0, 0.8333, 0.3484], ["H", 1.0, 0.3333, 0.3484], ["Ga", 0.9971, 0.4955, 0.9982], ["Ga", 0.1684, 0.8348, 0.9988], ["Ga", 0.9989, 0.9979, 0.9993], ["Ga", 0.1686, 0.3337, 0.0055], ["Ga", 0.3329, 0.6628, 0.0002], ["Ga", 0.3366, 0.1667, 0.9996], ["Ga", 0.503, 0.4993, 0.996], ["Ga", 0.6683, 0.8328, 0.0001], ["Ga", 0.503, 0.9959, 0.9988], ["Ga", 0.6689, 0.3314, 0.0005], ["Ga", 0.8365, 0.6664, 0.996], ["Ga", 0.8339, 0.1681, 0.0017], ["N", 0.1642, 0.6639, 0.0127], ["N", 0.336, 0.9997, 0.0134], ["N", 0.1688, 0.1656, 0.0131], ["N", 0.3377, 0.4979, 0.0139], ["N", 0.4991, 0.8302, 0.0139], ["N", 0.5023, 0.3348, 0.0129], ["N", 0.6688, 0.664, 0.0122], ["N", 0.8355, 0.001, 0.0142], ["N", 0.6656, 0.1642, 0.0149], ["N", 0.834, 0.4996, 0.013], ["N", 0.0006, 0.8326, 0.013], ["N", 0.0035, 0.3353, 0.0147], ["Ga", 0.1659, 0.6664, 0.0556], ["Ga", 0.3339, 0.9995, 0.0559], ["Ga", 0.1669, 0.165, 0.0567], ["Ga", 0.336, 0.5013, 0.0567], ["Ga", 0.5002, 0.8338, 0.0562], ["Ga", 0.5007, 0.3344, 0.0557], ["Ga", 0.6674, 0.6657, 0.0551], ["Ga", 0.8334, 0.9997, 0.0564], ["Ga", 0.6656, 0.166, 0.0567], ["Ga", 0.8335, 0.5008, 0.0556], ["Ga", 0.9995, 0.8322, 0.0555], ["Ga", 0.9995, 0.3343, 0.0573], ["N", 0.0, 0.5, 0.0704], ["N", 0.1667, 0.8333, 0.0704], ["N", 0.0, 0.0, 0.0704], ["N", 0.1667, 0.3333, 0.0704], ["N", 0.3333, 0.6667, 0.0704], ["N", 0.3333, 0.1667, 0.0704], ["N", 0.5, 0.5, 0.0704], ["N", 0.6667, 0.8333, 0.0704], ["N", 0.5, 0.0, 0.0704], ["N", 0.6667, 0.3333, 0.0704], ["N", 0.8333, 0.6667, 0.0704], ["N", 0.8333, 0.1667, 0.0704], ["Ga", 0.0, 0.5, 0.113], ["Ga", 0.1667, 0.8333, 0.113], ["Ga", 0.0, 0.0, 0.113], ["Ga", 0.1667, 0.3333, 0.113], ["Ga", 0.3333, 0.6667, 0.113], ["Ga", 0.3333, 0.1667, 0.113], ["Ga", 0.5, 0.5, 0.113], ["Ga", 0.6667, 0.8333, 0.113], ["Ga", 0.5, 0.0, 0.113], ["Ga", 0.6667, 0.3333, 0.113], ["Ga", 0.8333, 0.6667, 0.113], ["Ga", 0.8333, 0.1667, 0.113], ["N", 0.1667, 0.6667, 0.127], ["N", 0.3333, 1.0, 0.127], ["N", 0.1667, 0.1667, 0.127], ["N", 0.3333, 0.5, 0.127], ["N", 0.5, 0.8333, 0.127], ["N", 0.5, 0.3333, 0.127], ["N", 0.6667, 0.6667, 0.127], ["N", 0.8333, 1.0, 0.127], ["N", 0.6667, 0.1667, 0.127], ["N", 0.8333, 0.5, 0.127], ["N", 0.0, 0.8333, 0.127], ["N", 1.0, 0.3333, 0.127], ["Ga", 0.1667, 0.6667, 0.1696], ["Ga", 0.3333, 1.0, 0.1696], ["Ga", 0.1667, 0.1667, 0.1696], ["Ga", 0.3333, 0.5, 0.1696], ["Ga", 0.5, 0.8333, 0.1696], ["Ga", 0.5, 0.3333, 0.1696], ["Ga", 0.6667, 0.6667, 0.1696], ["Ga", 0.8333, 1.0, 0.1696], ["Ga", 0.6667, 0.1667, 0.1696], ["Ga", 0.8333, 0.5, 0.1696], ["Ga", 0.0, 0.8333, 0.1696], ["Ga", 1.0, 0.3333, 0.1696], ["N", 0.0, 0.5, 0.1835], ["N", 0.1667, 0.8333, 0.1835], ["N", 0.0, 0.0, 0.1835], ["N", 0.1667, 0.3333, 0.1835], ["N", 0.3333, 0.6667, 0.1835], ["N", 0.3333, 0.1667, 0.1835], ["N", 0.5, 0.5, 0.1835], ["N", 0.6667, 0.8333, 0.1835], ["N", 0.5, 0.0, 0.1835], ["N", 0.6667, 0.3333, 0.1835], ["N", 0.8333, 0.6667, 0.1835], ["N", 0.8333, 0.1667, 0.1835], ["Ga", 0.0, 0.5, 0.2261], ["Ga", 0.1667, 0.8333, 0.2261], ["Ga", 0.0, 0.0, 0.2261], ["Ga", 0.1667, 0.3333, 0.2261], ["Ga", 0.3333, 0.6667, 0.2261], ["Ga", 0.3333, 0.1667, 0.2261], ["Ga", 0.5, 0.5, 0.2261], ["Ga", 0.6667, 0.8333, 0.2261], ["Ga", 0.5, 0.0, 0.2261], ["Ga", 0.6667, 0.3333, 0.2261], ["Ga", 0.8333, 0.6667, 0.2261], ["Ga", 0.8333, 0.1667, 0.2261], ["N", 0.1667, 0.6667, 0.24], ["N", 0.3333, 1.0, 0.24], ["N", 0.1667, 0.1667, 0.24], ["N", 0.3333, 0.5, 0.24], ["N", 0.5, 0.8333, 0.24], ["N", 0.5, 0.3333, 0.24], ["N", 0.6667, 0.6667, 0.24], ["N", 0.8333, 1.0, 0.24], ["N", 0.6667, 0.1667, 0.24], ["N", 0.8333, 0.5, 0.24], ["N", 0.0, 0.8333, 0.24], ["N", 1.0, 0.3333, 0.24], ["H", 0.3333, 1.0, 0.2622], ["H", 0.1667, 0.1667, 0.2622], ["H", 0.3333, 0.5, 0.2622], ["H", 0.5, 0.8333, 0.2622], ["H", 0.6667, 0.6667, 0.2622], ["H", 0.6667, 0.1667, 0.2622], ["H", 0.8333, 0.5, 0.2622], ["H", 0.0, 0.8333, 0.2622], ["H", 1.0, 0.3333, 0.2622], ["O", 0.7462, 0.7395, 0.7005], ["Ho", 0.2112, 0.071, 0.7978], ["Ho", 0.2713, 0.7839, 0.8082], ["O", 0.0037, 0.9643, 0.6519], ["O", 0.2727, 0.5257, 0.7348], ["O", 0.0048, 0.8659, 0.7926], ["O", 0.6902, 0.2498, 0.7814], ["O", 0.9054, 0.4985, 0.8502], ["O", 0.1699, 0.7507, 0.8508], ["O", 0.683, 0.845, 0.651], ["O", 0.228, 0.8835, 0.7677], ["Ho", 0.5576, 0.9963, 0.9059], ["O", 0.0779, 0.6302, 0.7817], ["Ho", 0.2807, 0.4191, 0.7753], ["O", 0.5903, 0.2689, 0.8383], ["O", 0.9568, 0.9983, 0.8976], ["O", 0.6763, 0.7397, 0.7662], ["O", 0.3, 0.6537, 0.6523], ["O", 0.4918, 0.4246, 0.7531], ["Ho", 0.9141, 0.3405, 0.8761], ["Al", 0.142, 0.6431, 0.6661], ["O", 0.4532, 0.3502, 0.8758], ["O", 0.1204, 0.5234, 0.8959], ["O", 0.9672, 0.5179, 0.6498], ["Al", 0.0424, 0.7672, 0.7685], ["Ho", 0.7833, 0.7375, 0.8067], ["O", 0.1627, 0.8107, 0.6507], ["Ho", 0.3933, 0.463, 0.8445], ["O", 0.0979, 0.2869, 0.8724], ["Ho", 0.903, 0.411, 0.7957], ["O", 0.8164, 0.438, 0.9105], ["O", 0.3733, 0.7896, 0.9134], ["O", 0.4937, 0.4992, 0.9558], ["Ho", 0.7068, 0.2569, 0.7288], ["O", 0.3454, 0.0176, 0.8214], ["O", 0.7511, 0.0744, 0.7231], ["Al", 0.8048, 0.4299, 0.6721], ["Ho", 0.8349, 0.0249, 0.9364], ["O", 0.1094, 0.09, 0.839], ["O", 0.1641, 0.3469, 0.6513], ["O", 0.8275, 0.2184, 0.8348], ["O", 0.602, 0.5471, 0.8297], ["O", 0.8709, 0.7118, 0.8508], ["O", 0.0065, 0.7232, 0.9034], ["Al", 0.4052, 0.9831, 0.759], ["O", 0.9791, 0.4746, 0.9579], ["O", 0.9592, 0.7226, 0.7351], ["O", 0.5025, 0.1952, 0.701], ["O", 0.0583, 0.3274, 0.7906], ["Ho", 0.9724, 0.1988, 0.7461], ["O", 0.8441, 0.1926, 0.9628], ["Al", 0.6881, 0.6966, 0.6648], ["O", 0.488, 0.9239, 0.7851], ["Ho", 0.3924, 0.3265, 0.923], ["Ho", 0.5061, 0.6868, 0.9331], ["O", 0.8238, 0.6674, 0.6516], ["O", 0.2273, 0.1017, 0.8958], ["O", 0.5232, 0.0036, 0.6542], ["Ho", 0.9351, 0.1162, 0.8184], ["O", 0.4864, 0.9634, 0.8616], ["O", 0.2018, 0.3217, 0.928], ["Ho", 0.1024, 0.5724, 0.7326], ["Ho", 0.3175, 0.5047, 0.6843], ["Ho", 0.3966, 0.127, 0.8646], ["O", 0.0359, 0.2114, 0.6996], ["Ho", 0.6427, 0.9069, 0.7557], ["O", 0.79, 0.188, 0.9106], ["O", 0.3223, 0.6396, 0.961], ["O", 0.3471, 0.3171, 0.8088], ["O", 0.6484, 0.3587, 0.6506], ["O", 0.3384, 0.6262, 0.8264], ["O", 0.7778, 0.9045, 0.8339], ["O", 0.8199, 0.284, 0.6846], ["O", 0.1902, 0.0195, 0.7017], ["O", 0.46, 0.949, 0.726], ["Ho", 0.1656, 0.6592, 0.9367], ["O", 0.7054, 0.6163, 0.9011], ["Al", 0.9946, 0.3089, 0.6742], ["Ho", 0.7193, 0.6031, 0.7383], ["O", 0.7766, 0.5425, 0.783], ["Al", 0.9998, 0.6772, 0.8637], ["Al", 0.5046, 0.1583, 0.948], ["O", 0.6592, 0.8701, 0.9049], ["Ho", 0.0996, 0.9388, 0.9288], ["O", 0.9241, 0.3725, 0.7457], ["Al", 0.4886, 0.2913, 0.6716], ["Ho", 0.3258, 0.7129, 0.8703], ["Ho", 0.1564, 0.1521, 0.671], ["Al", 0.8223, 0.3229, 0.9408], ["O", 0.8887, 0.1682, 0.6475], ["O", 0.7577, 0.4652, 0.7062], ["O", 0.8579, 0.6722, 0.9566], ["Ho", 0.7851, 0.8223, 0.8757], ["O", 0.5204, 0.5536, 0.6532], ["Ho", 0.9968, 0.8093, 0.6884], ["O", 0.9995, 0.0055, 0.9593], ["O", 0.5138, 0.0132, 0.9585], ["O", 0.3527, 0.1619, 0.6496], ["Ho", 0.3503, 0.9627, 0.6862], ["Al", 0.1016, 0.1253, 0.8762], ["Ho", 0.5645, 0.3608, 0.7932], ["O", 0.8314, 0.0462, 0.7775], ["O", 0.4934, 0.1573, 0.91], ["Ho", 0.6879, 0.4725, 0.8639], ["O", 0.3576, 0.1702, 0.959], ["O", 0.1771, 0.2033, 0.7586], ["Ho", 0.6039, 0.0949, 0.82], ["O", 0.1738, 0.8381, 0.9586], ["O", 0.4234, 0.1485, 0.7657], ["O", 0.3725, 0.3398, 0.6896], ["O", 0.6696, 0.8456, 0.9608], ["O", 0.1616, 0.7373, 0.6993], ["Al", 0.8349, 0.6028, 0.922], ["Ho", 0.7152, 0.0357, 0.6758], ["Ho", 0.3488, 0.2249, 0.7309], ["O", 0.6649, 0.3057, 0.9596], ["O", 0.1038, 0.4844, 0.6886], ["O", 0.3724, 0.5449, 0.8897], ["Al", 0.1968, 0.4182, 0.8996]]}, "definitions": "The barrier for holes is the channel's valence edge less the insulator's, and that for electrons is the insulator's conduction edge less the channel's. By our own rule, the glass's valence edge passes over one filled level for every 20 anions, which in oxides usually puts it 0.2 to 0.7 eV under the highest, and with nitrogen can put it further. Its conduction edge passes over up to as many empty levels that are spread over fewer than ten atoms.", "run_times": ["r²SCAN and HSE06 on the channel's crystal in our DFT code (4 atoms): 11 s on 16 vCPUs (Intel Xeon).", "melt, quench and vibrations of the glass with PET-MAD, 6 runs (100 atoms): 816 to 1,020 s each on 4 vCPUs (Intel Xeon).", "r²SCAN relaxation of the glass in our DFT code, 6 runs (100 atoms): 86 to 405 s each on 16 vCPUs (AMD EPYC).", "levels of the glass in our DFT code, once with HSE06 and twice with dielectric-dependent PBE0, 6 runs (100 atoms): 172 to 600 s each on 16 vCPUs (AMD EPYC, Intel Xeon).", "melt and quench of the insulator on the channel with PET-MAD, 10 runs (287 atoms): 659 to 1,986 s each on 16 vCPUs (AMD EPYC, Intel Xeon).", "r²SCAN relaxation of the stack in our DFT code, 10 runs (377 atoms): 459 to 1,254 s each on 16 vCPUs (AMD EPYC, Intel Xeon)."]}